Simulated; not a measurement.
{"formula": "TiSnO3", "space_group": "P2_1/m", "property": "point defect", "of": {"defect": "Cl on O's site", "site": ["O", "2e", 0.8059, 0.25, 0.3269]}, "method": {"name": "r²SCAN+rVV10 supercell at one k-point, searched from several starting structures in PBEsol, relaxed in VASP, given its energies by single points in our DFT code, corrected for its size, and set against HSE06's band edges", "program": "VASP 6.6.1 for the supercells' structures, with our DFT code for their energies, our DFT code for the band edges and the permittivity, and pydefect 0.10.1 for the correction", "known_error": "Twenty donors' levels were 0.15 eV from measured ones on average, but the seven deeper than 0.1 eV were 0.4 off and the worst 1.4; formation energies were 0.5 eV off for Schottky and Frenkel pairs, nearly all in halides, and a like calculation of neutral oxygen vacancies was 0.8 eV off. All those tests but the oxygen vacancies' had VASP's energies for the supercells, and not our DFT code's. The cells weren't relaxed again in our DFT code, which would usually change the energies only slightly. A capture's relaxation and emission peak are more sensitive to that."}, "notes": ["The remaining notes are on the crystal's structure and ground state.", "The gap in r²SCAN+rVV10 is typically 20 to 30% too narrow, by our tests."], "caution": "Some of these results are doubtful; see the notes after them.", "structure": {"cell": {"a": 6.151, "b": 3.658, "c": 6.702, "beta": 111.4}, "sites": [["Ti", "2e", 0.0178, 0.25, 0.1936], ["Sn", "2e", 0.4196, 0.25, 0.7225], ["O", "2e", 0.0532, 0.25, 0.902], ["O", "2e", 0.3091, 0.25, 0.3865], ["O", "2e", 0.8059, 0.25, 0.3269]], "relaxed_in": "r²SCAN+rVV10", "starting_structure": "a calculated one from the Alexandria database"}, "values": {"host_band_gap_eV": 3.09, "stable_charges": [1, 0, -1], "transition_levels": [{"charges": "+1/0", "above_valence_band_eV": 2.03, "below_conduction_band_eV": 1.06}, {"charges": "0/-1", "above_valence_band_eV": 2.64, "below_conduction_band_eV": 0.45}], "formation_energy_with_fermi_level_at_valence_band_top_eV": {"+1": -0.46, "0": 1.57, "-1": 4.21}, "formation_energy_with_fermi_level_in_mid_gap_eV": 1.09, "growth_for_these_energies": {"favours_the_defect": "most", "chemical_potentials_from_elements_at_0_K_eV": {"Cl": -1.83, "O": -2.93}, "in_equilibrium_with": ["the phases into which the crystal would decompose, in its place", "solid SnO₂ from the Materials Project", "solid SnCl₂ from the Materials Project"]}, "unpaired_electrons": {"+1": 0, "0": 1, "-1": 0}, "capture_of_a_carrier": {"charge_before": 0, "captures": "hole", "zero_phonon_line_eV": 2.03, "relaxation_energy_eV": 0.62, "mean_phonon_energy_meV": 74, "huang_rhys_factor": 8.4, "classical_barrier_to_nonradiative_capture_eV": 0.8, "emission_peak_if_radiative_eV": 1.41, "emission_width_at_300_K_eV": 0.53}}, "ground_state": {"method": "r²SCAN+rVV10", "program": "our DFT code", "energy_above_hull_meV_per_atom": 68, "magnetic_order": "none"}, "notes_on_the_results": {"notes": ["Charges from +1 to −1 were calculated, in a supercell of 60 atoms whose images lie 9.6 Å apart. There, at one mean-value k-point, away from Γ, VASP relaxed eleven defect structures with PBEsol, and then, with r²SCAN+rVV10, the best at each charge that the defect held. A relaxation stops, often at its first step in the second functional, once it is predicted to gain under 4 meV more in the first or 8 meV in the second, and that gain is counted. One that runs out of steps may have up to 50 meV left. The size correction (after Kumagai and Oba) uses a static permittivity of 11 to 38 by axis. Of three sites it is on the one that is lowest at a charge of +1, by 0.56 and 1.54 eV in PBEsol. Its other charges were started only there, and on another site its levels may differ.", "Aligned by the mean electrostatic potential, HSE06's valence-band top lies 0.28 eV below r²SCAN+rVV10's, and its conduction-band bottom 0.60 eV above r²SCAN+rVV10's, whose gap is 2.20 eV with the supercell's settings. These values leave out spin–orbit coupling, which hardly changes the ground state's gap. Unless it is said below, a deep level stays put while those edges move, so its depth changes by that edge's shift.", "The formation energies and levels are from single points in our DFT code with r²SCAN+rVV10, at the same k-point, on the structures that VASP relaxed: the perfect cell's and the defect's at charges of +1, 0 and −1. The elements' energies are our DFT code's too, as the chemical potentials are. The structures, the spins, the orbitals that decide which states count and the relaxation that follows a capture are VASP's. So are r²SCAN's own gap and band edges above, and the energy by which the perfect crystal traps a carrier, which therefore compares only roughly with the energies here.", "At a charge of +1, it has 1 Ti at 2.32 Å and 2 Sn at 2.76 Å, where O had 1 Ti at 1.83 Å and 2 Sn at 2.25 Å, and lies 0.4 Å off the site. At a charge of 0, with one unpaired electron and 66% of the atoms' spin on one Ti, it has 1 Ti at 2.35 Å and 2 Sn at 2.74 Å, where O had 1 Ti at 1.83 Å and 2 Sn at 2.25 Å, and lies 0.4 Å off the site. At a charge of −1, it has 1 Ti at 2.38 Å and 2 Sn at 2.75 Å, where O had 1 Ti at 1.83 Å and 2 Sn at 2.25 Å, and lies 0.4 Å off the site.", "These energies put the crystal 68 meV per atom above its competing phases of other formulas, so it is taken as level with them, which narrows the chemical potentials' range or fixes them.", "At a charge of 0 the defect can capture a hole from the valence-band top, which frees 2.03 eV. The atoms then move, by 1.5 amu^½ Å in mass-weighted distance, and give 0.62 eV to phonons, so the emission peaks at 1.41 eV. Of that relaxation, 0.25 eV is the correction for the cell's size, mostly for the ions' polarisation beyond it. The motion and its forces are only those within the cell. By the forces that set off that motion, the phonons' mean energy is 74 meV, and so the Huang–Rhys factor is 8.4. That makes the band 0.50 eV wide at half its height in the cold, and 0.53 eV at 300 K. The two states' parabolas cross 0.80 eV up, which is the classical barrier to capture without light. Any error in HSE06's gap passes into these energies. Stiff modes rule the phonons' mean energy, so the Huang–Rhys factor is a lower bound. The hole is taken from its band's edge, though by this method it first traps itself in this crystal, by perhaps 0.30 eV, which would lower the zero-phonon line by as much. In our tests in GaN, this method's emission peaks were 0.15 to 0.9 eV too low.", "Cl₂ and O₂ are taken as no richer than at 1000 K and 1 bar, and all else is at 0 K. With the Fermi level less than 0.46 eV above the valence-band top its energy is below zero, so it would form until it had pushed the Fermi level back. No growth is in equilibrium with so unstable a crystal. Its own atoms' chemical potentials are on average 0.07 eV higher than those that are used, and one element's may be many times that, which would shift the formation energies, but not the levels. The supercell's shape and volume were held, and the strain around this Cl reaches its images, so the formation energies may be too high or too low.", "The level (0/−1) lies inside r²SCAN's own conduction band, and would leave the gap if it moved with that edge to HSE06's. By this method, the last electron at a charge of −1 is bound hardly more deeply, if at all, than one that traps itself in the perfect crystal, which gains 0.47 eV with its self-interaction avoided. So it may belong or pass to the host, and that charge may not be stable. Only the nearest neighbours are listed, so longer bonds may be left out. In such a compound of Ti, HSE06's gap may be too wide as well as too narrow, and the levels' depths err with it. The edges' error also passes into the formation energies of charged states, and of those with a shallow or localised carrier.", "The remaining notes are on the crystal's structure and ground state.", "Another structure of this formula, one from the Materials Project in space group R-3, lies 41 meV per atom below the crystal."]}, "run_times": {"this_property": ["Our DFT code, r²SCAN single point, 2 runs (10 atoms): 5 s (80 k-points) and 7 s (270 k-points) on 4 vCPUs (AMD EPYC).", "Our DFT code, r²SCAN single point with band energies, 2 runs (10 atoms, 80 k-points): 5 s (bands at 19 k-points) and 9 s (bands at 138 k-points) on 4 vCPUs (AMD EPYC).", "Our DFT code, HSE06 single point with band energies (10 atoms, 80 k-points, bands at 5 k-points): 61 s on 16 vCPUs (AMD EPYC).", "Our DFT code, r²SCAN single point with band energies (10 atoms, 128 k-points, bands at 4 k-points): 8 s on 4 vCPUs (AMD EPYC).", "Our DFT code, r²SCAN DFPT Γ-point phonons, permittivity and Born charges with their ground state (10 atoms, 96 k-points, further k-points of its own for the field's response): 33 s on 16 vCPUs (Intel Xeon).", "pydefect, finite-size charge corrections, 13 runs: 2 to 3 s each on 4 vCPUs (AMD EPYC), summing to 29 s.", "Our DFT code, r²SCAN+rVV10 single point, 4 runs (60 atoms, 1 k-point): from 40 s to 1.8 min (spin-polarised) on 4 vCPUs (Intel Xeon), summing to 4.5 min.", "Our DFT code, r²SCAN+rVV10 single point with band energies (10 atoms, 128 k-points, bands at 4 k-points): 17 s on 4 vCPUs (Intel Xeon).", "Its runs, timed or not, include those on the perfect crystal, and any on an element, but not those behind its hull of competing phases."]}}